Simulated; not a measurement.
{"formula": "ZrPdZnIn", "space_group": "F-43m", "property": "optical response and colour of a metal", "method": {"name": "r²SCAN", "program": "dft", "known_error": "In our tests on 21 metals, its reflectance near 633 nm missed the measured one by 4 percentage points in the median, but by 19 to 28 in copper, TiN and AuAl₂, and in an earlier test by 38 in VN."}, "notes": ["The spectrum is that of independent particles, without local fields or spin–orbit coupling. The free electrons' damping isn't calculated, but taken as 0.1 eV. The transitions between bands are smeared by 0.1 eV, and their lifetimes, which would smooth peaks and dips, are left out.", "A reflectance is a flat surface's at normal incidence, and the colour is that of its mirror reflection in daylight. They and ε are means over polarisations. The film is free-standing and has that mean ε, and the sunlight is AM1.5G. The sphere is far smaller than the wavelength, and a value for a range is a mean over photon energy. The dip is the lowest clear local minimum from 390 to 750 nm, and its place is only rough.", "The lowest plasmon is taken as the first energy at which ε₁ rises through zero with an ε₂ under 2, or under 5 if that zero is sharp. The strongest peak of energy loss can lie far higher. Over 8 eV ε₁ often grazes zero, so the plasmon can be many eV wide, and another zero could have counted. Its energy hasn't been tested against measurement."], "values": {"unscreened_plasma_energy_of_free_electrons_eV": 4.96, "lowest_plasmon_eV": 13.21, "interband_onset_eV": 0.55, "reflectance_percent": {"450 nm": 43, "550 nm": 44, "633 nm": 48, "650 nm": 49}, "permittivity_at_633_nm": {"ε1": 1.5, "ε2": 15}, "dip_in_reflectance": {"wavelength_nm": 400, "reflectance_percent": 41}, "interband_ε2": {"0.5 eV": 0.67, "0.75 eV": 3.0, "1 eV": 15, "1.25 eV": 20, "1.5 eV": 26, "2 eV": 15, "3 eV": 13, "5 eV": 16}, "colour_CIELAB": {"L*": 73, "a*": 1, "b*": 2, "C*": 2}, "sunlight_absorbed_by_an_opaque_piece_percent": 48, "daylight_through_a_10_nm_film_percent": 30, "absorption_of_a_small_sphere_in_water_um2_per_um3": {"400 to 700 nm": 14, "700 to 1350 nm": 5.0}, "mean_interband_ε2_from_800_to_2500_nm": 13}, "structure": {"cell": {"a": 6.574}, "sites": [["Zr", "4a", 0, 0, 0], ["Pd", "4c", 0.25, 0.25, 0.25], ["Zn", "4d", 0.75, 0.75, 0.75], ["In", "4b", 0.5, 0.5, 0.5]], "relaxed_in": "r²SCAN", "starting_structure": "a calculated one from the Alexandria database"}, "ground_state": {"method": "r²SCAN", "program": "dft", "energy_above_hull_meV_per_atom": 45, "magnetic_order": "none"}, "notes_on_the_results": {"notes": ["The mean ε₁ first rises through zero at 0.84 eV, but with an ε₂ of 10 that is too damped to count as a plasmon. The lowest zero that is sharp, or has little loss, is the plasmon at 13.21 eV.", "Up to 8 eV, the mean ε₂ of the transitions between bands has local peaks of 28 at 1.6 eV, 16 at 3.8 eV and 17 at 4.6 eV. It first reaches 1 at 0.55 eV. A clear window, in which it stays under 1 just above the plasmon, is looked for only where the plasmon lies under 5 eV.", "Between 0.5 and 5 eV, a small sphere of it in water absorbs with its most prominent peak at 4.20 eV, where its cross-section for each volume is 31 μm² per μm³ and ε is 1.9 + 12i. The sphere's plasmon needs ε₁ near −3.5 and a small ε₂."]}, "run_times": {"this_property": ["r²SCAN single point with independent-particle optics (4 atoms, 1,024 k-points, 60 bands, k·p interpolation between the k-points): 18 s on 4 vCPUs (AMD EPYC)."]}}